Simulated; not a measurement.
{"formula": "PbGaIO6", "space_group": "P312", "property": "relaxed structure and formation energy", "method": {"name": "r²SCAN", "program": "dft", "known_error": "On oxides and halides in our tests, it missed measured formation enthalpies by 0.07 eV per atom and volumes by 1% on average. Its competing phases and elements may have used any of our builds. Put on one zero, their energies agreed within 0.13 meV per atom in nine of ten, but about one magnetic run in fifty ended in another state."}, "notes": ["A learned potential took the relaxation's first steps, and DFT finished it. No distortion of lower symmetry was looked for, except any that an order of spins or orbitals brings, so the crystal may be unstable against one.", "The values with spin–orbit coupling rest on a further run, with no atom moved. All the others leave it out. In our tests on four compounds of Pb, formation energies lay 0.12 eV per atom below measured enthalpies on average without the coupling, and 0.03 below with it.", "The hull is built from a list of measured and predicted phases of these elements, in the same method. Most of those were relaxed by a learned potential and then loosely by DFT, which in a few left the potential's cell as it was.", "Without spin–orbit coupling, which lowers free atoms of Tl, Pb, Bi and Po, the cohesive energy is too high.", "The formation energy is relative to fcc Pb, α-Ga, solid I₂ and O₂ molecules.", "Our list of phases has no other structure of this formula, so none was compared.", "The gap in r²SCAN is typically 20 to 30% too narrow, by our tests."], "structure": {"cell": {"a": 5.153, "c": 5.437}, "sites": [["Pb", "1a", 0, 0, 0], ["Ga", "1d", "1/3", "2/3", 0.5], ["I", "1f", "2/3", "1/3", 0.5], ["O", "6l", 0.3861, 0.0137, 0.6976]], "relaxed_in": "r²SCAN", "before_relaxation": {"source": "a calculated one from the Alexandria database", "space_group": "P312", "cell": {"a": 5.227, "c": 5.474}, "sites": [["Pb", "1a", 0, 0, 0], ["Ga", "1d", "1/3", "2/3", 0.5], ["I", "1f", "2/3", "1/3", 0.5], ["O", "6l", 0.3868, 0.0139, 0.6995]]}}, "values": {"formation_energy_eV_per_atom": -1.079, "energy_above_hull_meV_per_atom": 0, "cohesive_energy_eV_per_atom": 3.74, "band_gap_eV": 2.32, "gap_is_direct": false, "least_direct_gap_eV": 2.68, "density_g_per_cm3": 6.64, "volume_Å3_per_atom": 13.89, "magnetic_order": "none", "formation_energy_with_spin_orbit_eV_per_atom": -1.028, "band_gap_with_spin_orbit_eV": 2.23, "least_direct_gap_with_spin_orbit_eV": 2.53, "dimensions_of_bonding": 3, "is_polar": false, "nearest_neighbours_Å": {"I–O": 1.89, "Ga–O": 1.98, "Pb–O": 2.55}, "neighbours": {"Pb": "6 O at 2.55 Å [PbO₆ octahedron, angles 83 to 99°]", "Ga": "6 O at 1.98 Å [GaO₆ octahedron, angles 77 to 97°]", "I": "6 O at 1.89 Å [IO₆ octahedron, angles 82 to 97°]", "O": "1 I at 1.89 Å, 1 Ga at 1.98 Å (I–O–Ga 100°) and 1 Pb at 2.55 Å"}, "lowest_mixture_of_other_formulas": [{"formula": "Pb(IO3)2", "space_group": "Pbcn", "share_of_atoms": 0.5, "formation_energy_eV_per_atom": -0.604, "structure_is_from": "the Materials Project"}, {"formula": "Ga2O3", "space_group": "C2/m", "share_of_atoms": 0.278, "formation_energy_eV_per_atom": -2.087, "structure_is_from": "the Materials Project"}, {"formula": "PbO2", "space_group": "P4_2/mnm", "share_of_atoms": 0.167, "formation_energy_eV_per_atom": -0.964, "structure_is_from": "the Materials Project"}, {"formula": "O2", "space_group": "C2/m", "share_of_atoms": 0.056, "formation_energy_eV_per_atom": -0.028, "structure_is_from": "the Materials Project"}], "energy_above_that_mixture_meV_per_atom": -36}, "notes_on_the_results": {"notes": ["Through its 6 O, Pb shares corners with 6 Ga and 6 I. Through its 6 O, Ga shares edges with 3 I, and corners with 6 Pb. Through its 6 O, I shares edges with 3 Ga, and corners with 6 Pb.", "The relaxed crystal is itself among the listed phases, one from Alexandria.", "No moments survive from a start with parallel spins.", "The band gap is indirect, from a point near k = (0.67, −0.33, 0.17) to A. The least direct gap lies at A. Here k is in the reciprocal axes of the conventional cell."]}, "run_times": {"relaxation_and_ground_state": ["The learned potential PET-MAD, first guess at the structure, which DFT may not use (9 atoms): 12 s on 4 vCPUs (Intel Xeon).", "r²SCAN single point, 3 runs (9 atoms): from 8 s (4×4×4 k-mesh) to 23 s (7×7×7 k-mesh) on 4 vCPUs (Intel Xeon), summing to 45 s.", "r²SCAN relaxation (9 atoms, 81 k-points, 5 steps): 16 s on 4 vCPUs (Intel Xeon).", "r²SCAN single point with band energies, 3 runs (9 atoms, 81 k-points): from 11 s (bands at 15 k-points) to 29 s (bands at 67 k-points) on 4 vCPUs (Intel Xeon), summing to 58 s.", "r²SCAN+SOC single point with band energies (9 atoms, 4×4×4 k-mesh, bands at 11 k-points): 23 s on 4 vCPUs (Intel Xeon).", "Together these used 10 vCPU-minutes."]}}